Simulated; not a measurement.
{"formula": "B2CS", "space_group": "I-42d", "property": "point defect", "of": {"defect": "interstitial S"}, "method": {"name": "DD-RSH-CAM supercell at one k-point, with the atoms held where r²SCAN left them after a search in PBEsol, and corrected for its size", "program": "VASP 6.6.1, with our DFT code for the band gap and the permittivities, and pydefect 0.10.1 for the correction"}, "notes": ["Charges from +2 to −2 were calculated, in a supercell of 96 atoms whose images lie 9.7 Å apart. There, at one mean-value k-point, away from Γ, VASP relaxed 16 defect structures with PBEsol, and then, with r²SCAN, the best at each charge that the defect held. A relaxation stops, often at its first step in the second functional, once it is predicted to gain under 4 meV more in the first or 8 meV in the second, and that gain is counted. One that runs out of steps may have up to 50 meV left. The size correction (after Kumagai and Oba) uses a static permittivity of 8.2 to 9.3 by axis.", "Each charge's spin was chosen at a k-point that splits degenerate levels, and in PBEsol unless another came close there, so a higher one may be the true one. Only its likeliest places were calculated, so a lower one may have been missed. Only the nearest neighbours are listed, so longer bonds may be left out.", "The remaining notes are on the crystal's structure and ground state.", "The gap in r²SCAN is typically 20 to 30% too narrow, by our tests."], "values": {"host_band_gap_eV": 2.31, "stable_charges": [1, 0], "transition_levels": [{"charges": "+1/0", "above_valence_band_eV": 1.19, "below_conduction_band_eV": 1.12}]}, "structure": {"cell": {"a": 4.149, "c": 8.201}, "sites": [["B", "8d", 0.1853, 0.25, 0.125], ["C", "4a", 0, 0, 0], ["S", "4b", 0, 0, 0.5]], "relaxed_in": "r²SCAN", "starting_structure": "a calculated one from the Alexandria database"}, "ground_state": {"method": "r²SCAN", "program": "our DFT code", "energy_above_hull_meV_per_atom": 75, "magnetic_order": "none"}, "notes_on_the_results": {"notes": ["VASP then ran DD-RSH-CAM on two of the defect's structures and on the perfect cell, with the atoms held. Those are the states that were stable in r²SCAN or might become so, and the hybrid hasn't tested any other charge. The valence-band top is the perfect cell's highest level, moved by r²SCAN's step from its k-point to the true top, and the gap of 2.3 eV is DD-RSH-CAM's by our DFT code. DD-RSH-CAM's share of exact exchange falls from 100% at short range to 14% at long range, which is the inverse of the crystal's electronic permittivity, and is half way between at 0.3 Å.", "As the Fermi level rises through the gap, the defect's charge goes from +1 to 0. (+1/0) lies 1.19 eV above the valence-band top and 1.12 eV below the conduction-band bottom. No negative state was found to be stable in the gap.", "Counting from the valence-band top, the study from r²SCAN's energies, in HSE06's gap of 2.2 eV, has (+1/0) at 1.25 eV. That puts (+1/0) 0.97 eV below HSE06's conduction-band bottom.", "At a charge of 0, it has 1 B at 1.65 Å and 1 C at 1.65 Å, and one B atom has moved 0.7 Å away from it. At a charge of +1, with one unpaired electron and 55% of the atoms' spin on one C, it has 1 C at 1.60 Å and 2 B at 1.81 Å, and one C atom has moved 0.8 Å away from it."], "on_the_method": {"known_error": "This sort of defect wasn't checked systematically, but donors' levels deeper than 0.1 eV were 0.4 eV from measured ones on average, and anion vacancies' 0.2 eV."}}, "run_times": {"this_property": ["Our DFT code, r²SCAN DFPT permittivity and Born charges with their ground state (8 atoms, 200 k-points, 11×11×11 k-mesh for the density and further k-points of its own for the field's response): 34 s on 4 vCPUs (AMD EPYC).", "Our DFT code, RPA@r²SCAN dielectric matrix at one q-point with its ground state (8 atoms, 9 k-points, 634 empty bands, 150 eV screening cutoff): 8 s on 4 vCPUs (Intel Xeon).", "Our DFT code, DD-RSH-CAM single point (8 atoms, 147 k-points): 59 s on 16 vCPUs (AMD EPYC).", "Our DFT code, DD-RSH-CAM's screened stand-in single point with band energies (8 atoms, 147 k-points, bands at 1 k-point): 3.0 min on 16 vCPUs (Intel Xeon).", "Our DFT code, r²SCAN single point (8 atoms, 128 k-points): 4 s on 4 vCPUs (Intel Xeon).", "Our DFT code, HSE06 single point with band energies (8 atoms, 147 k-points, bands at 1 k-point): 2.6 min on 16 vCPUs (Intel Xeon).", "Our DFT code, r²SCAN single point with band energies (8 atoms, 245 k-points, bands at 4 k-points): 5 s on 4 vCPUs (Intel Xeon).", "Our DFT code, r²SCAN DFPT Γ-point phonons, permittivity and Born charges with their ground state (8 atoms, 200 k-points, 11×11×11 k-mesh for the density and further k-points of its own for the field's response): 18 s on 16 vCPUs (AMD EPYC).", "pydefect, finite-size charge corrections, 15 runs: 2 to 3 s each on 4 vCPUs, summing to 32 s.", "Its runs, timed or not, include those on the perfect crystal, and the semilocal search for the defect's structures."]}}